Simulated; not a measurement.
{"formula": "Ti6IrGa3", "space_group": "P2_1/m", "property": "electric field gradients and quadrupole couplings", "method": {"name": "r²SCAN", "program": "dft", "known_error": "These runs use the DFT code's usual PAW data, as the ground state did."}, "notes": ["The gradients are for atoms at rest. Vzz is the tensor's principal value of largest size. A coupling is the size of eQVzz/h, for the isotope's tabulated quadrupole moment Q (Stone, IAEA, INDC(NDS)-0833, 2021). A site's number counts its element's sites in the structure's order.", "Spin–orbit coupling is left out, which can move the gradients at and beside Ir. In our tests it moved some heavy elements' by next to nothing, and Bi's in Bi₂Se₃ by over half.", "The gradients are those of the magnetic state, whose order, uneven filling of the orbitals or slight distortion can give a site a gradient or an asymmetry that the structure's symmetry forbids. Where it makes a site's atoms differ, the largest is given. An NQR line leaves out the hyperfine field of that order, which would split it.", "The remaining notes are on the crystal's structure and ground state.", "r²SCAN can give a metal moments that are too large, or that the real one lacks, and can choose the wrong order."], "caution": "Some of these results are doubtful; see the notes after them.", "values": {"sites": {"Ti1": {"Vzz_1e21_V_per_m2": -1.89, "asymmetry": 0.19, "isotope": "49Ti", "quadrupole_coupling_size_MHz": 11.3, "highest_NQR_line_MHz": 2.41}, "Ti2": {"Vzz_1e21_V_per_m2": -0.87, "asymmetry": 0.13, "isotope": "49Ti", "quadrupole_coupling_size_MHz": 5.21, "highest_NQR_line_MHz": 1.11}, "Ti3": {"Vzz_1e21_V_per_m2": -1.59, "asymmetry": 0.25, "isotope": "49Ti", "quadrupole_coupling_size_MHz": 9.47, "highest_NQR_line_MHz": 2.02}, "Ti4": {"Vzz_1e21_V_per_m2": -3.16, "asymmetry": 0.25, "isotope": "49Ti", "quadrupole_coupling_size_MHz": 18.9, "highest_NQR_line_MHz": 4.02}, "Ti5": {"Vzz_1e21_V_per_m2": -1.22, "asymmetry": 0.38, "isotope": "49Ti", "quadrupole_coupling_size_MHz": 7.28, "highest_NQR_line_MHz": 1.54}, "Ti6": {"Vzz_1e21_V_per_m2": -1.78, "asymmetry": 1.0, "isotope": "49Ti", "quadrupole_coupling_size_MHz": 10.6, "highest_NQR_line_MHz": 2.03}, "Ir": {"Vzz_1e21_V_per_m2": 7.37, "asymmetry": 0.64, "Vzz_axis": "at 49° to its shortest bond (to Ti)", "isotope": "191Ir", "quadrupole_coupling_size_MHz": 145, "highest_NQR_line_MHz": 77.5}, "Ga1": {"Vzz_1e21_V_per_m2": 3.79, "asymmetry": 0.58, "isotope": "69Ga", "quadrupole_coupling_size_MHz": 15.7, "highest_NQR_line_MHz": 8.27}, "Ga2": {"Vzz_1e21_V_per_m2": 3.04, "asymmetry": 0.7, "isotope": "69Ga", "quadrupole_coupling_size_MHz": 12.6, "highest_NQR_line_MHz": 6.78}, "Ga3": {"Vzz_1e21_V_per_m2": -1.71, "asymmetry": 0.46, "isotope": "69Ga", "quadrupole_coupling_size_MHz": 7.07, "highest_NQR_line_MHz": 3.66}}}, "structure": {"cell": {"a": 7.616, "b": 4.506, "c": 9.594, "beta": 108.47}, "sites": [["Ti", "2e", 0.0403, 0.25, 0.4162], ["Ti", "2e", 0.2528, 0.25, 0.0087], ["Ti", "2e", 0.3468, 0.25, 0.3063], ["Ti", "2e", 0.4314, 0.25, 0.6134], ["Ti", "2e", 0.6493, 0.25, 0.2038], ["Ti", "2e", 0.843, 0.25, 0.8153], ["Ir", "2e", 0.5476, 0.25, 0.9018], ["Ga", "2e", 0.1384, 0.25, 0.7141], ["Ga", "2e", 0.725, 0.25, 0.5195], ["Ga", "2e", 0.9627, 0.25, 0.12]], "relaxed_in": "r²SCAN", "starting_structure": "a calculated one from the Alexandria database"}, "ground_state": {"method": "r²SCAN", "program": "dft", "energy_above_hull_meV_per_atom": 71, "magnetic_order": "ferrimagnetic"}, "notes_on_the_results": {"notes": ["By Löwdin's projections in the DFT code, Ir's d orbitals hold 7.91 electrons, and dxy + dx²−y² − (dxz + dyz)/2 − dz² is +0.01, with z along the axis of Vzz. These counts move charge from anions to cations, so they compare only between sites with like neighbours, and to about 0.03 electron. A positive imbalance makes Vzz more positive, but uneven p orbitals, which aren't counted, often outweigh it.", "The gradient at Ir is less sure than the known error says.", "At Ti1, Ti2, Ti3, Ti4, Ti5, Ti6, Ga1, Ga2 and Ga3, a coarser mesh of k-points may change the gradient by up to a quarter, or by 0.04 × 10²¹ V/m² where it is small.", "Where the asymmetry is near 1, Vzz's sign and axis say little."]}, "run_times": {"this_property": ["r²SCAN single point with electric field gradients (20 atoms, 616 k-points, spin-polarised): 3.5 min on 16 vCPUs (Intel Xeon).", "r²SCAN single point with electric field gradients on a coarser k-mesh as a check (20 atoms, 280 k-points, spin-polarised): 3.6 min on 16 vCPUs (Intel Xeon).", "r²SCAN single point (20 atoms, 288 k-points, spin-polarised): 6.0 min on 16 vCPUs (Intel Xeon).", "Together these used 3.5 vCPU-hours."]}}